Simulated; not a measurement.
{"formula": "MgGa2O4", "space_group": "Cm", "property": "band gap under pressure", "method": {"name": "r²SCAN, from cells of slightly less and more volume with the shape and atoms relaxed, at 0 K", "program": "dft", "known_error": "In our tests of r²SCAN on nine mostly stiff crystals without moments, the gap's dE/d ln V was on average 1.0 eV from the measured one and its dE/dP 7 meV per GPa, though a soft crystal's error per GPa can be many times that."}, "notes": ["The remaining notes are on the crystal's structure and ground state.", "The gap in r²SCAN is typically 20 to 30% too narrow, by our tests."], "caution": "The crystal's structure or ground state is in some doubt; see the notes after the results.", "values": {"gap_slope_with_pressure_meV_per_GPa": 41.7, "gap_slope_with_log_volume_eV": -8.04, "least_direct_gap_slope_with_log_volume_eV": -8.0, "hydrostatic_bulk_modulus_GPa": 193}, "measured": ["Measured on MgGa2O4 (spinel, Fd-3m): bulk modulus 192 GPa (single crystal, 298 K, calculated from measured stiffnesses).", "Measured on MgGa2O4 (spinel, Fd-3m): bulk modulus 192 GPa (derived from measured elastic constants)."], "structure": {"cell": {"a": 10.115, "b": 5.895, "c": 14.3, "beta": 90.08}, "sites": [["Mg", "2a", 0, 0, 0], ["Mg", "2a", 0.0052, 0, 0.6243], ["Mg", "2a", 0.1666, 0, 0.1664], ["Mg", "2a", 0.3327, 0, 0.3331], ["Mg", "2a", 0.5007, 0, 0.4984], ["Mg", "2a", 0.8347, 0, 0.834], ["Ga", "2a", 0.327, 0, 0.7068], ["Ga", "2a", 0.3402, 0, 0.9573], ["Ga", "2a", 0.6604, 0, 0.0444], ["Ga", "2a", 0.6666, 0, 0.6616], ["Ga", "2a", 0.6727, 0, 0.2868], ["Ga", "2a", 0.9932, 0, 0.3778], ["Ga", "4b", 0.0827, 0.247, 0.8342], ["Ga", "4b", 0.2487, 0.2527, 0.4985], ["Ga", "4b", 0.4166, 0.2499, 0.1667], ["O", "2a", 0.0073, 0, 0.7627], ["O", "2a", 0.1644, 0, 0.9129], ["O", "2a", 0.1705, 0, 0.4211], ["O", "2a", 0.3293, 0, 0.5766], ["O", "2a", 0.3379, 0, 0.0889], ["O", "2a", 0.4946, 0, 0.2445], ["O", "2a", 0.5077, 0, 0.7509], ["O", "2a", 0.6618, 0, 0.9103], ["O", "2a", 0.67, 0, 0.4177], ["O", "2a", 0.821, 0, 0.5782], ["O", "2a", 0.8381, 0, 0.0871], ["O", "2a", 0.9954, 0, 0.2445], ["O", "4b", 0.075, 0.2413, 0.0868], ["O", "4b", 0.096, 0.2701, 0.5796], ["O", "4b", 0.2417, 0.2641, 0.7504], ["O", "4b", 0.2584, 0.2408, 0.2448], ["O", "4b", 0.4078, 0.2418, 0.4204], ["O", "4b", 0.4242, 0.2568, 0.9131]], "relaxed_in": "r²SCAN", "starting_structure": "a calculated one from the Alexandria database"}, "ground_state": {"method": "r²SCAN", "program": "dft", "energy_above_hull_meV_per_atom": 12, "band_gap_eV": 3.47, "magnetic_order": "none"}, "notes_on_the_results": {"notes": ["With 2% less and more volume (steps of 0.02 in ln V), and the shape and atoms relaxed, the pressure changes by +4.02 and −3.68 GPa, which is a bulk modulus of 193 GPa. Each 1% of volume changes a by 0.34%, b by 0.33% and c by 0.33%, and the angles too.", "The r²SCAN gap changes by +162 meV when squeezed and by −159 meV when stretched, so dE/d ln V is −8.04 eV and dE/dP is 41.7 meV per GPa.", "The least direct gap changes by +162 meV when squeezed and by −158 meV when stretched, so its dE/d ln V is −8.00 eV and its dE/dP is 41.5 meV per GPa.", "The remaining notes are on the crystal's structure and ground state.", "The crystal lies 12 meV per atom above another structure of this formula, one from OQMD in space group P4_122."]}, "run_times": {"this_property": ["r²SCAN relaxation in a fixed cell, 7 runs (42 atoms, 96 k-points): from 70 s (3 steps) to 2.9 min (4 steps) on 16 vCPUs (Intel Xeon), summing to 12 min.", "r²SCAN single point with band energies, 3 runs (42 atoms, 24 k-points): from 29 s (bands at 39 k-points) to 40 s (bands at 38 k-points) on 16 vCPUs (Intel Xeon), summing to 1.7 min.", "Together these used 3.7 vCPU-hours."]}}